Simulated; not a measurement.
{"formula": "CuTa2O6", "space_group": "P4_2/mnm", "property": "surface energy and work function", "of": {"face": "(1 1 0)", "termination": "3 O, with Cu2Ta4O6 at 1.31 Å beneath it as cut"}, "method": {"name": "r²SCAN on a slab", "program": "dft", "known_error": "In our r²SCAN tests on four faces of Fe and Ni, work functions were 0.25 to 1.0 eV too low, and Fe's mean surface energy matched measurement; other magnets' are untested."}, "notes": ["The slab was started in the crystal's magnetic order, and no other was tried at the face.", "The surface stress is rough: in our test on one face of a metal, it went from 0.8 to 1.9 N/m with the mesh and the thickness.", "The moments are sizes, for each element's outermost atoms, however deep those lie. Each is within a sphere whose radius is about 0.4 of its atom's shortest bond, so a change in that bond at the face changes the value by that alone.", "The cut breaks 6.5 Ta–O (1.99 Å) and 3.2 Cu–O (2.02 Å) bonds per nm², for the two new faces together.", "The slab is bare and stoichiometric. A learned potential (PET-OMat) chose its cut and starting positions, from which r²SCAN relaxed it, with its middle held. A reconstruction may have been missed, and no other thickness was tried.", "The values leave out spin–orbit coupling.", "The remaining notes are on the crystal's structure and ground state.", "A real form can lie above another if it is made at high pressure or temperature. DFT can also misrank two forms, as r²SCAN puts rutile above anatase, and hcp Co above bcc.", "Without a U, r²SCAN can turn an insulating oxide or halide with moments into a metal.", "r²SCAN can give a metal moments that are too large, or that the real one lacks, and can choose the wrong order."], "caution": "The crystal's structure or ground state is in some doubt; see the notes after the results.", "values": {"surface_energy_J_per_m2": 0.98, "work_function_eV": 6.32, "tensile_surface_stress_averaged_over_directions_N_per_m": 2.7, "outer_atoms_move_out_from_slab_middle_A": {"O": -0.04}, "moment_within_spheres_of_topmost_atoms_μB": {"Cu": 0.74}, "their_moment_within_spheres_in_the_crystal_μB": {"Cu": 0.72}}, "structure": {"cell": {"a": 4.735, "c": 9.131}, "sites": [["Cu", "2a", 0, 0, 0], ["Ta", "4e", 0, 0, 0.3317], ["O", "4f", 0.3098, 0.3098, 0], ["O", "8j", 0.2965, 0.2965, 0.3247]], "relaxed_in": "r²SCAN", "starting_structure": "a calculated one from the Materials Project", "slab": {"atoms": 144, "thickness_A": 13.2, "surface_cell": {"a": 6.77, "b": 18.26, "gamma": 90.0}}}, "ground_state": {"method": "r²SCAN", "program": "dft", "energy_above_hull_meV_per_atom": 40, "magnetic_order": "ferromagnetic", "kind_of_order_is_decided_in_this_method": false}, "notes_on_the_results": {"notes": ["The remaining notes are on the crystal's structure and ground state.", "Another structure of this formula, one from OQMD in space group Pmmm, lies 38 meV per atom below the crystal.", "The magnetic order is undecided, since the lowest states are too close to rank with confidence.", "A distortion to a lower symmetry strains the crystal by up to 1.2% and shifts atoms by up to 0.06 Å, which is averaged out in the structure that is given."]}, "run_times": {"this_property": ["The learned potential PET-OMat, first guess at the structure, which DFT may not use (36 atoms): 16 s on 4 vCPUs (AMD EPYC).", "The learned potential PET-OMat, screening and relaxations of candidate slabs, 5 runs: from 8 s (at most 96 atoms) to 8.4 min (at most 155 atoms, 6 faces) on 16 vCPUs, summing to 18 min.", "r²SCAN relaxation in a fixed cell (144 atoms, 12 k-points, spin-polarised, cell with vacuum, 7 steps): 42 min on 32 vCPUs (AMD EPYC).", "r²SCAN relaxation in a fixed cell, 2 runs (spin-polarised, cell with vacuum, 7 steps): 36 min (72 atoms, 36 k-points) and 1.7 h (108 atoms, 16 k-points) on 16 vCPUs (AMD EPYC).", "r²SCAN single point, 2 runs (spin-polarised, cell with vacuum): 20 min (144 atoms, 24 k-points) and 51 min (108 atoms, 36 k-points) on 32 vCPUs (Intel Xeon).", "r²SCAN single point, 4 runs (spin-polarised): from 13 min (36 atoms, 504 k-points) to 29 min (72 atoms, 72 k-points, cell with vacuum) on 16 vCPUs, summing to 80 min.", "r²SCAN single point with band energies (108 atoms, 36 k-points, bands at 14 k-points, spin-polarised, cell with vacuum): 71 min on 32 vCPUs (Intel Xeon).", "Together these used 161 vCPU-hours.", "These runs were for 3 cuts of its faces together."]}}